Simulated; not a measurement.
{"formula": "K3CeNp2O9", "space_group": "Cm", "property": "effective masses", "method": {"name": "r²SCAN without spin–orbit coupling or phonons, as the bare bands' conductivity masses, averaged over each edge's carriers at 300 K", "program": "The DFT code and BoltzTraP2 26.3.1"}, "notes": ["A carrier's mass is the harmonic mean over directions.", "The distance to the next band is the least at one k-point, among the states within 0.1 eV of the edge.", "A density-of-states mass is that of one band with both spins which would hold as many carriers.", "The moments are held in their order, which a real crystal may have lost at 300 K. Another order, even of nearly the same energy, can halve or double a heavy mass.", "Values are capped at 50 mₑ. A heavier mass is only rough, and the interpolation's noise can make it far too light.", "In reality an actinide's 5f bands are much changed by spin–orbit coupling and by correlation, which are left out, so the figures for any edge that is made of them are only a rough guide.", "Coordinates of k are in the reciprocal axes of the conventional cell.", "The remaining notes are on the crystal's structure and ground state.", "A partly filled 5f shell has several states in r²SCAN, and a calculation can end in one that is up to 0.1 eV per atom above the lowest, with another gap and another ranking of the magnetic orders. An order of the 5f electrons can distort a crystal far more here than it really does: in our tests it strained a cubic one by 3.5%.", "The ground state's moments on neptunium are the spins alone, without the orbital moments that spin–orbit coupling brings. The real moments on neptunium, and their order, may be quite different, or they may vanish.", "r²SCAN puts the filled 5f levels of neptunium too high and the empty ones too low, so the real gap may be much wider than r²SCAN's, as it was by 1.5 to 2 eV in our tests of three dioxides.", "The ground state's two gaps alone don't show whether spin–orbit coupling has inverted the bands.", "With spin–orbit coupling a gap in r²SCAN is usually too narrow, unless the bands are inverted, so it needn't be nearer the real one than the gap without.", "r²SCAN can choose the wrong magnetic order, or give one to a crystal that really has none."], "caution": "Some of these results are doubtful; see the notes after them.", "values": {"electron_mass_mₑ": "over 50", "electron_masses_by_direction_mₑ": {"along [101]": "over 50", "at 21° from [10−1]": "over 50", "along b": "over 50"}, "electron_density_of_states_mass_mₑ": 33, "effective_density_of_conduction_states_at_300_K_per_cm3": 4.7e+21, "conduction_bottom_at": "zone-boundary point k = (0, 0, 0.5)", "distance_to_the_next_conduction_band_of_its_spin_eV": 0.04, "distance_to_the_conduction_bottom_of_the_other_spin_eV": 0.02, "hole_mass_mₑ": 24, "hole_masses_by_direction_mₑ": {"at 21° from c": 19, "along b": 26, "at 14° from [101]": 30}, "hole_density_of_states_mass_mₑ": 10, "effective_density_of_valence_states_at_300_K_per_cm3": 8e+20, "valence_top_at": "near k = (0.01, 0.6, 0.5)", "distance_to_the_next_valence_band_of_its_spin_eV": 0.46, "distance_to_the_valence_top_of_the_other_spin_eV": 1.14}, "structure": {"cell": {"a": 10.572, "b": 6.087, "c": 7.434, "beta": 90.32}, "sites": [["K", "2a", 0, 0, 0], ["K", "2a", 0.3329, 0, 0.3293], ["K", "2a", 0.6656, 0, 0.6638], ["Ce", "2a", 0.6649, 0, 0.1662], ["Np", "2a", 0.0008, 0, 0.4988], ["Np", "2a", 0.3328, 0, 0.8285], ["O", "2a", 0.1549, 0, 0.6682], ["O", "2a", 0.499, 0, 0.983], ["O", "2a", 0.8501, 0, 0.3357], ["O", "4b", 0.0896, 0.2477, 0.3386], ["O", "4b", 0.2584, 0.235, 0.9874], ["O", "4b", 0.4053, 0.2375, 0.6656]], "relaxed_in": "r²SCAN", "starting_structure": "a calculated one from the Alexandria database"}, "ground_state": {"method": "r²SCAN", "program": "dft", "energy_above_hull_meV_per_atom": 44, "magnetic_order": "ferrimagnetic"}, "notes_on_the_results": {"notes": ["The conduction band comes within 0.02 eV of its bottom at a point near k = (0.01, 0.6, 0.5) too.", "Electrons, whose edge lies at the zone-boundary point k = (0, 0, 0.5): 170 mₑ along [101], 480 at 21° from [10−1] and 560 along b, with a harmonic mean of 310. Their band comes within 0.02 eV of that edge at a point near k = (0.01, 0.6, 0.5), where the gap counts as direct. Their density-of-states mass, that of one band with both spins which would hold as many carriers as all their valleys do, is 32.6 mₑ. At the edge's own wavevector, the next band of its spin lies 0.04 eV higher. Among the states within 0.1 eV of the edge, that vertical distance is no smaller. The other spin's edge lies about 0.02 eV higher.", "HSE06 puts the valence top at zone-boundary point k = (1, 0, 0), so the holes' masses may differ from these.", "The gap of these bands, 0.73 eV, is well under HSE06's, 2.74, so their edges may be other states than the real ones, or have other shapes.", "The conduction band may be cerium's 4f, which r²SCAN misplaces.", "The remaining notes are on the crystal's structure and ground state.", "The crystal's relaxation began in space group P-3m1 with 15 atoms in the primitive cell, and didn't keep that symmetry."], "on_the_method": {"known_error": "We have no test on magnets or on bands as narrow as its electrons' and holes', whose masses depend strongly on the functional, and whose real carriers often hop as small polarons."}}, "run_times": {"this_property": ["r²SCAN single point with band energies, 5 runs (15 atoms, 144 k-points, spin-polarised): from 1.8 min (bands at 1 k-point) to 3.9 min (bands at 320 k-points) on 16 vCPUs (Intel Xeon), summing to 16 min.", "BoltzTraP2, band interpolation and Boltzmann transport (15 atoms, 18 bands, 281 irreducible k-points): 9 s on 4 vCPUs (AMD EPYC).", "Together these used 4.2 vCPU-hours."]}}